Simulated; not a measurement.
{"formula": "LuSi", "space_group": "Cmcm", "property": "relaxed structure and ground state", "method": {"name": "vdW-DF2", "program": "VASP 6.6.1", "in_general": "The crystal is relaxed with density functional theory in VASP, a plane-wave PAW code, using vdW-DF2, a nonlocal van der Waals functional, with spin. DFT starts from a learned potential's guess (PET-MAD or PET-OMat) where that lies near the starting structure, and from the starting structure too where the guess goes far. A few collinear magnetic orders are tried wherever a moment survives, and the relaxation keeps the starting symmetry unless such an order lowers it. All this is at 0 K, for perfectly ordered crystals, without zero-point energy, spin–orbit coupling or a Hubbard U. VASP gives the energies, forces and stresses, and our own optimiser moves the atoms and the cell, with the stress corrected for the finite cutoff."}, "values": {"volume_Å3_per_atom": 21.1, "density_g_per_cm3": 7.99, "formation_energy_eV_per_atom": -0.532, "band_gap_eV": 0.0, "magnetic_order": "none"}, "structure": {"cell": {"a": 4.232, "b": 10.434, "c": 3.822}, "sites": [["Lu", "4c", 0, 0.1403, 0.25], ["Si", "4c", 0, 0.419, 0.25]], "relaxed_in": "vdW-DF2", "starting_structure": "a calculated one from the Materials Project", "before_relaxation": {"space_group": "Cmcm", "cell": {"a": 4.155, "b": 10.261, "c": 3.744}, "sites": [["Lu", "4c", 0, 0.1407, 0.25], ["Si", "4c", 0, 0.4216, 0.25]]}}, "notes_on_the_results": {"notes": ["Relaxed LuSi: space group Cmcm, 4 atoms in the primitive cell, 21.10 Å³ per atom, 7.99 g/cm³", "Neighbours: Lu has 7 Si (1 at 2.91, 4 at 2.92 and 2 at 3.13 Å) and 2 Lu at 3.50 Å. Si has 2 Si at 2.55 Å (97° apart) and 7 Lu (1 at 2.91, 4 at 2.92 and 2 at 3.13 Å).", "Formation energy: −0.532 eV per atom, from hcp Lu (space group P6_3/mmc) and Si (space group Fd-3m).", "Magnetism: no moments. No lower state came from starting with parallel spins.", "Band gap (vdW-DF2): none, so it is a metal. The density of states at the Fermi level, averaged over about 0.1 eV, is 0.48 per eV per atom."]}, "run_times": {"this_calculation": ["VASP, vdW-DF2 single point, 3 runs (4 atoms, light settings): from 23 s (75 k-points, spin-polarised) to 51 s (270 k-points, spin-polarised) on 16 vCPUs, summing to 1.8 min.", "The learned potential PET-OMat, finite-difference Hessian to precondition DFT's relaxation, 2 runs (4 atoms): 9 to 12 s each on 4 vCPUs (AMD EPYC).", "VASP, vdW-DF2 relaxation, 2 runs (4 atoms, 4 steps): 1.8 min (216 k-points) and 4.7 min (1,408 k-points) on 16 vCPUs (AMD EPYC).", "VASP, vdW-DF2 single point with band energies (4 atoms, 480 k-points, bands at 238 k-points): 1.8 min on 16 vCPUs (Intel Xeon).", "Together these used 2.7 vCPU-hours."]}}